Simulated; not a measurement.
{"fragment": "CH2OH", "formula": "CH3O", "covered_by": "(Cp)*, 2 in the cell, or 1.3 a nm²", "abbreviations": {"Cp": "cyclopentadienyl, C5H5"}, "face": "Ru(0001)", "about": "Part of a network of reactions for the thermal atomic layer deposition of Ru on itself. The slab was cut from the crystal at rev-vdW-DF2's lattice (a = 2.711, c = 4.276 Å), and is 6.4 Å thick, with its lowest 50% of atoms held. In rev-vdW-DF2's tests of this slab with Cl, CO and an adatom, a finer k-mesh than the energies' moved an energy of adsorption by up to 0.01 eV (0.5%), a wider cell (where the site was the same) by 0.01 eV (0.6%), and more held layers by 0.07 eV (3.3%), where the percentages are of those energies' mean size.", "method": "Plane-wave PAW DFT in our DFT code. rev-vdW-DF2 made the structures and vibrations, from starts that learned potentials proposed, and r²SCAN+rVV10, optB88-vdW and RPBE are single points on those structures. optB88-vdW is close kin to rev-vdW-DF2, so their agreement shows little. RPBE has no dispersion, so it binds large fragments too weakly, to the slab and to each other. A star marks what is adsorbed. Energies are electronic, with no zero-point energy unless they say so. PET-MAD ran with D3 dispersion. The slab is Ru100, with its lowest 50 atoms held, in a cell of 1.59 nm² by 22.5 Å, with a dipole correction. Its k-mesh is 2×2 shifted for structures and 3×3 shifted for energies, which are extrapolated from a Gaussian smearing of 0.2 eV. Each energy had a search for lower electronic states. rev-vdW-DF2's also tested for a magnet, and the other methods have spin only where it found one. In a bond or a structure the slab's atoms are marked (s) and the layer's (l), and z is from the slab's highest atom under the layer alone. Atoms count as bonded within 1.22 times the sum of their covalent radii plus 0.1 Å, and hollows of different stacking aren't told apart. Wavenumbers are with the slab held still, so by the reduced mass the stretch of a bond to one of its atoms is too low, by up to about half where that atom is much the lighter. The layer is held still too, so the stretch of a heavy atom's bond to one of its light atoms can be several times too low. The layer's copies are spectators, and whatever the equation names is added to them. Every structure has that same count, which stay whole on the slab but are arranged anew, and its energy is taken against the layer alone, as its own search arranged it, which needn't be the lowest way. What is added can squeeze the spectators into the rest of a small cell, which can cost more than on a wide face at this coverage. Only a metal atom that is added, bare or in a complex, may bond to spectators, and not if one of its ligands is their like. Any other bond to one counts as another species, and so as another step. Whether such a layer would form, or last at a process's temperature, isn't tested here.", "the_layer_alone_in_rev-vdW-DF2": {"copies_by_their_bonds": {"C to 1 Ru (×5)": 2}}, "known_errors": ["Against 9 binding energies of H, O and small molecules on Ru, Rh and Ir, derived from measurements, the mean absolute error was 0.33 eV (29% of the mean size) in rev-vdW-DF2, 0.49 (43%) in r²SCAN+rVV10, 0.33 (29%) in optB88-vdW and 0.29 (25%) in RPBE. In rev-vdW-DF2, all of them were too strong. RPBE's error is mostly that of NH₃ and two alkanes, which it binds too weakly or not at all. In rev-vdW-DF2, 7 differences between them of over 0.2 eV (0.61 on average) were 25% off, and 100% had the right sign. So rev-vdW-DF2 missed our pass mark (0.2 eV and 25%, with differences under 50% off and 85% right in sign). Trends between faces are barely tested. No measured case had a halogen, a precursor or a large ligand, or was on Mo or a compound.", "That check is of clean faces. Among spectators only two values were checked, water's binding among O on Ru and CO's barrier to burning among O on Rh (with 0.44 of a layer, against the measured 0.5), and the mean absolute error was 0.18 eV (20% of the mean size) in rev-vdW-DF2, 0.33 (37%) in r²SCAN+rVV10, 0.18 (21%) in optB88-vdW and 0.27 (30%) in RPBE. These are too few for a pass.", "A lower arrangement may exist. A fragment that is no step's reactant has seldom had such a start.", "Of 161 random states and tops on covered faces, a search twice as long from another seed found one lower by over 0.1 eV for 29 (18%), by 1.12 eV at most, and only a higher one for 25. It found one for 1 of the 2 that had none.", "In 14 random cases with no spin in the narrower cells, VASP's r²SCAN+rVV10 gave the saddles' heights over their two ends within 0.008 eV of this program's on average (1.0% of their mean size), and 0.04 eV at worst."], "search": "The learned potential PET-MAD relaxed 73 starts, and then 32 changes to the lowest. Some were set aside, as it bonded to a spectator (7 starts); a spectator broke up (3 starts). Another learned potential relaxed the lowest again. DFT relaxed 4 of the proposed structures.", "reaction": "CH4(g) + H2O(g) → CH2OH* + 1.5 H2(g)", "its_energy_eV": {"covered": {"rev-vdW-DF2": 0.83, "r²SCAN+rVV10": 0.81, "optB88-vdW": 0.86, "RPBE": 1.82, "range": "1.01 eV, 94% of their mean size (0.05 eV without RPBE)", "signs": "agree"}, "clean": {"rev-vdW-DF2": 0.78, "r²SCAN+rVV10": 0.74, "optB88-vdW": 0.83, "RPBE": 1.71}}, "rise_from_the_clean_face_eV": {"rev-vdW-DF2": 0.05, "r²SCAN+rVV10": 0.07, "optB88-vdW": 0.04, "RPBE": 0.11, "range": "0.07 eV, of values near zero (0.03 eV without RPBE)", "signs": "agree"}, "in_rev-vdW-DF2": {"bonded": "C to 2 Ru; O to 1 Ru", "bonded_on_the_clean_face": "C to 2 Ru; H to 1 Ru; O to 1 Ru", "bonds_to_the_slab_Å": {"C1–Ru(s)": [2.14, 2.41], "O4–Ru(s)": [2.27]}, "own_bonds_Å": {"C1–H2": 1.15, "C1–H3": 1.1, "C1–O4": 1.48, "O4–H5": 0.98}, "bader_charge_e": -0.31, "bader_charges_e": {"C1": 0.12, "H2": -0.0, "H3": 0.04, "O4": -1.02, "H5": 0.54}, "work_function_eV": {"the_layer_alone": 4.33, "with_it": 4.15}, "wavenumbers_cm-1": "136 174 247 291 442 518 575 799 1022 1178 1224 1379 2482 2925 3452", "to_the_nearest_spectators_Å": ["O4–H(l) 2.37", "H5–H(l) 3.02"], "structure_Å": "C1 0.00 0.00 1.76; H2 0.81 0.80 1.91; H3 0.24 -0.72 2.57; O4 -1.23 0.75 2.11; H5 -1.95 0.08 2.22; Ru(s) -0.23 -1.15 -0.03; Ru(s) 1.11 1.12 -0.07; Ru(s) -1.65 1.13 -0.10; H(l) -2.13 2.90 2.52; H(l) -2.05 -2.92 2.55"}, "notes": ["Some of the clean face's values are from a cell of another width."], "run_times": ["a search for a fragment's layers with the learned potential PET-MAD (180 atoms): 3,117 s on 16 vCPUs (AMD EPYC).", "anneals by molecular dynamics, and relaxations with a learned potential, and not DFT (120 atoms): 111 s on one shared H100.", "relaxations with a learned potential, and not DFT, 2 runs (120 to 125 atoms): 2 to 3 s each on one shared H100.", "rev-vdW-DF2 relaxation of a slab in our DFT code, 8 runs (120 to 125 atoms): 376 to 851 s each on 16 vCPUs (AMD EPYC, Intel Xeon).", "rev-vdW-DF2 single point on a slab in our DFT code, with a search for lower electronic states, 4 runs (120 to 125 atoms): 217 to 889 s each on 16 vCPUs (AMD EPYC).", "a search for a fragment's poses with the learned potential PET-MAD (105 atoms): 283 s on 16 vCPUs (Intel Xeon).", "a search for a fragment's poses among spectators with the learned potential PET-MAD (125 atoms): 427 s on 16 vCPUs (Intel Xeon).", "r²SCAN+rVV10 single point on a slab in our DFT code, with a search for lower electronic states, 2 runs (120 to 125 atoms): 756 to 962 s each on 16 vCPUs (Intel Xeon).", "optB88-vdW single point on a slab in our DFT code, with a search for lower electronic states, 2 runs (120 to 125 atoms): 132 to 198 s each on 16 vCPUs (AMD EPYC, Intel Xeon).", "RPBE single point on a slab in our DFT code, with a search for lower electronic states, 2 runs (120 to 125 atoms): 87 to 226 s each on 16 vCPUs (AMD EPYC, Intel Xeon).", "rev-vdW-DF2 force constants of an adsorbate by finite differences in our DFT code (125 atoms): 1,151 s on 16 vCPUs (AMD EPYC)."]}